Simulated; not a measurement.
{"formula": "AgFeCl3", "space_group": "C2/m", "property": "relaxed structure and formation energy", "method": {"name": "r²SCAN+U+rVV10 (U = 2.5 eV on Fe)", "program": "dft", "known_error": "On oxides and halides with a U in our tests, it missed measured formation enthalpies by 0.03 eV per atom and volumes by 2% on average. Its competing phases and elements may have used any of our builds. Put on one zero, their energies agreed within 0.13 meV per atom in nine of ten, but about one magnetic run in fifty ended in another state."}, "notes": ["A learned potential took the relaxation's first steps, and DFT finished it. No distortion of lower symmetry was looked for, except any that an order of spins or orbitals brings, so the crystal may be unstable against one.", "The hull is built from a list of measured and predicted phases of these elements, in the same method. Most of those were relaxed by a learned potential and then loosely by DFT, which in a few left the potential's cell as it was.", "The energies of the metals with a U, and of O₂, F₂ and Cl₂, each have a shift that is fitted to measured formation enthalpies.", "A label such as Cl1 counts that element's sites, in the structure's order.", "The formation energy is relative to fcc Ag, Fe's fitted energy and Cl₂'s fitted energy.", "Our list of phases has no other structure of this formula, so none was compared.", "Its gap is called direct or indirect in the zone of the magnetic cell, which is twice as large as the crystal's primitive cell and folds its bands.", "In our tests on five chlorides and bromides, the gap in r²SCAN with a U was up to 1.5 eV too narrow.", "r²SCAN+U+rVV10 can choose the wrong magnetic order, or give one to a crystal that really has none."], "caution": "Some of these results are doubtful; see the notes after them.", "structure": {"cell": {"a": 13.072, "b": 3.713, "c": 8.723, "beta": 96.84}, "sites": [["Ag", "4i", 0.0995, 0, 0.4346], ["Fe", "4i", 0.3174, 0, 0.1577], ["Cl", "4i", 0.1425, 0, 0.0214], ["Cl", "4i", 0.2357, 0, 0.6695], ["Cl", "4i", 0.4888, 0, 0.2869]], "relaxed_in": "r²SCAN+U+rVV10 (U = 2.5 eV on Fe)", "before_relaxation": {"source": "a calculated one from the Alexandria database", "space_group": "P-1", "cell": {"a": 5.057, "b": 6.909, "c": 8.153, "alpha": 103.38, "beta": 91.61, "gamma": 110.01}, "sites": [["Ag", "2i", 0.1183, 0.0729, 0.3366], ["Fe", "2i", 0.4207, 0.3443, 0.844], ["Cl", "2i", 0.1486, 0.3505, 0.6178], ["Cl", "2i", 0.188, 0.3494, 0.086], ["Cl", "2i", 0.4462, 0.0111, 0.7712]]}}, "values": {"formation_energy_eV_per_atom": -0.958, "energy_above_hull_meV_per_atom": 20, "band_gap_eV": 3.0, "gap_is_direct": true, "least_direct_gap_eV": 3.0, "density_g_per_cm3": 4.27, "volume_Å3_per_atom": 21.02, "magnetic_order": "antiferromagnetic", "kind_of_order_is_decided_in_this_method": true, "net_moment_μB_per_formula_unit": 0.0, "dimensions_of_bonding": 2, "is_polar": false, "nearest_neighbours_Å": {"Fe–Cl": 2.38, "Ag–Cl": 2.55}, "neighbours": {"Ag": "7 Cl (3 at 2.55 to 2.60 and 4 at 3.06 to 3.37 Å) and 1 Ag at 2.96 Å [1 more Cl at 3.71 Å]", "Fe": "6 Cl at 2.38 to 2.54 Å [FeCl₆ octahedron, angles 85 to 95°]", "Cl1": "3 Fe (1 at 2.45 and 2 at 2.52 Å)", "Cl2": "2 Fe at 2.54 Å and 3 Ag (1 at 2.55 and 2 at 3.06 Å)", "Cl3": "1 Fe at 2.38 Å and 4 Ag (2 at 2.60 and 2 at 3.37 Å)"}, "shortest_distances_of_other_pairs_Å": {"Fe–Fe": 3.6, "Ag–Fe": 3.95}, "lowest_mixture_of_other_formulas": [{"formula": "FeCl2", "space_group": "C2/m", "share_of_atoms": 0.6, "formation_energy_eV_per_atom": -1.217, "structure_is_from": "the Materials Project"}, {"formula": "AgCl", "space_group": "Fm-3m", "share_of_atoms": 0.4, "formation_energy_eV_per_atom": -0.617, "structure_is_from": "the Materials Project"}], "energy_above_that_mixture_meV_per_atom": 20}, "notes_on_the_results": {"notes": ["The crystal's relaxation moved far from the starting structure.", "The crystal's relaxation began in space group P-1 with 10 atoms in the primitive cell, and ended within 0.03 Å of the higher symmetry of space group C2/m.", "Through its 7 Cl, Ag shares faces with 3 Ag, edges with 4 Ag and 3 Fe, and corners with 4 Fe. Through its 6 Cl, Fe shares edges with 3 Ag and 4 Fe, and corners with 4 Ag.", "The strongest bonds, judged by their lengths, form layers, and the shortest contact between those is Ag–Cl at 3.06 Å.", "Occupations of the d shells' natural orbitals, out of 1 for each spin, with U = 2.5 eV on Fe: Fe, majority 1.00 × 5 and minority 0.99, 0.15, 0.08, 0.03 × 2.", "The electrons with a U may settle in several states, and this is the lowest that a search found in this cell."]}, "run_times": {"relaxation_and_ground_state": ["The learned potential PET-OMat, first guess at the structure, which DFT may not use (10 atoms): 11 s on 4 vCPUs (AMD EPYC).", "r²SCAN+U+rVV10 single point, 21 runs (spin-polarised): from 5 s (20 atoms, 16 k-points, light settings) to 30 s (20 atoms, 36 k-points, light settings) on 16 vCPUs, summing to 4.9 min.", "r²SCAN+U+rVV10 single point, 8 runs (10 atoms): from 12 s (30 k-points, light settings) to 56 s (48 k-points, spin-polarised) on 4 vCPUs (Intel Xeon), summing to 4.7 min.", "r²SCAN+U+rVV10 search for the lowest filling of the orbitals, 2 runs (spin-polarised, light settings): 91 s (10 atoms, 12 k-points) and 8.6 min (20 atoms, 8 k-points) on 4 vCPUs (Intel Xeon).", "r²SCAN+U+rVV10 relaxation, 7 runs (spin-polarised): from 23 s (10 atoms, 48 k-points, 2 steps) to 3.4 min (10 atoms, 200 k-points, 2 steps) on 16 vCPUs, summing to 7.6 min.", "r²SCAN+U+rVV10 single point with band energies, 3 runs (20 atoms, 108 k-points, spin-polarised): from 38 s (bands at 111 k-points) to 82 s (bands at 59 k-points) on 16 vCPUs, summing to 3.0 min.", "Together these used 5.1 vCPU-hours."]}}